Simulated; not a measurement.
{"formula": "CoRuIr2O8", "space_group": "Cmmm", "property": "magnetocrystalline anisotropy and orbital moments", "method": {"name": "r²SCAN with spin–orbit coupling, by second variation with a local stand-in for r²SCAN's exchange–correlation kernel in the spins' response", "program": "dft", "known_error": "On 20 ferromagnetic metals in our tests, given their measured structures and orders, it had the measured easy direction for 15 and the anisotropy constant within a factor of two for 10, but another order can reverse its sign."}, "notes": ["The finest k-mesh has 1,152 points, with 142 empty bands and a smearing of 0.1 eV.", "The remaining notes are on the crystal's structure and ground state.", "The magnetic orders were compared without spin–orbit coupling, which is strong on Ru and Ir, and can change which is lowest.", "r²SCAN+U can choose the wrong magnetic order, or give one to a crystal that really has none."], "caution": "The crystal's structure or ground state is in some doubt; see the notes after the results.", "values": {"anisotropy_constant_MJ_per_m3": null}, "structure": {"cell": {"a": 6.325, "b": 6.389, "c": 6.233}, "sites": [["Co", "2a", 0, 0, 0], ["Ru", "2d", 0, 0, 0.5], ["Ir", "4l", 0, 0.5, 0.2485], ["O", "4i", 0, 0.3088, 0], ["O", "4j", 0, 0.3076, 0.5], ["O", "8o", 0.1984, 0, 0.2603]], "relaxed_in": "r²SCAN+U (U = 2.3 eV on Co)", "starting_structure": "a calculated one from the Alexandria database"}, "ground_state": {"method": "r²SCAN+U", "program": "dft", "energy_above_hull_meV_per_atom": 0, "magnetic_order": "antiferromagnetic"}, "notes_on_the_results": {"notes": ["None of the figures below is given as a value, since it is an oxide or a halide that comes out as a metal, which is often false and then spoils the anisotropy.", "Spin–orbit coupling is added to the collinear state by second variation. In r²SCAN the spin moments within atomic spheres are Co ±2.23; Ru ±0.75; Ir ±0.42 and ±0.12 μB. This calculation leaves out the U, so its moments and gap differ from the ground state's. The magnetic atoms are taken to be those of Co and Ru.", "The easiest direction comes out as b. Spins along c cost 0.366 meV per magnetic atom more, and along a, the hardest, 3.873. The barrier between the first two is K = 0.93 MJ/m³, to within about 0.08 from the k-points and their smearing.", "Orbital moments within atomic spheres, in second variation, with the spins along b and then along c, and positive where parallel to the atom's spin: Co 0.089 and 0.100; Ru 0.017 and 0.028; Ir −0.001 and 0.077 μB.", "In the calculated order, spins are opposed in half of the Co–Ru pairs at 3.12 Å and in none of the Co–Co pairs at 4.50 Å. The real crystal's pattern can be another.", "The remaining notes are on the crystal's structure and ground state.", "The crystal comes out as a metal with its U, which suits insulators: a U favours moments, and an order of charges or orbitals that would open a gap can be missed.", "Spin–orbit coupling takes the ground state's density of states at the Fermi level from 0.14 to 0.32 per eV per atom."]}, "run_times": {"this_property": ["r²SCAN single point with force-theorem magnetic anisotropy, 2 runs (24 atoms, 144 k-points, spin-polarised): 5.4 min and 7.4 min (1,152-point k-mesh for the non-self-consistent bands) on 16 vCPUs.", "pymatgen, Ewald sums of magnetic dipoles: 1 s on 4 vCPUs (Intel Xeon).", "Together these used 3.4 vCPU-hours."]}}